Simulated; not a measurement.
{"material": "amorphous Sb₅₁Ge₁₇Se₂₆Te₆", "nominal_atomic_percent": {"Ge": 17.0, "Sb": 51.0, "Se": 26.0, "Te": 6.0}, "how_its_cells_were_made": "A learned potential (a NEP) cooled 6 melts of about 100 atoms (starting temperature 1200 K) at 0.7 K/ps, under 0.3 GPa, and another, PET-MAD, annealed them. VASP, in r²SCAN+rVV10 without spin, then relaxed each glass's atoms and volume at 0 K. The melts were cooled under a load, which was chosen to bring six trial glasses near their measured densities. So fast a quench leaves more disorder than a real glass has, and the composition may really crystallise or unmix.", "cell": "Number 2 of 6. One cell's values scatter about the glass's.", "atoms_in_the_cell": {"Ge": 17, "Sb": 52, "Se": 26, "Te": 6}, "structure": {"method": "A learned potential's quench, last relaxed in r²SCAN+rVV10 by our DFT code.", "cubic_cell_side_angstrom": 14.583, "positions_angstrom": {"Ge": [[14.48, 4.98, 14.17], [12.09, 10.35, 13.3], [4.89, 0.86, 10.35], [1.65, 4.28, 5.1], [12.1, 0.98, 6.44], [14.41, 3.86, 6.79], [2.84, 12.65, 12.26], [3.3, 5.47, 12.51], [5.45, 3.3, 10.41], [6.74, 3.57, 12.62], [4.94, 3.16, 6.43], [4.69, 14.33, 12.56], [11.27, 9.53, 2.11], [1.91, 2.07, 12.58], [6.29, 14.05, 8.85], [3.67, 1.11, 7.1], [6.16, 3.05, 4.16]], "Sb": [[13.68, 10.67, 6.38], [12.61, 5.89, 9.51], [7.7, 7.74, 12.47], [6.45, 11.08, 5.14], [7.38, 7.1, 5.72], [7.79, 3.28, 0.99], [14.26, 7.53, 0.29], [11.5, 13.08, 5.94], [11.11, 0.55, 11.56], [10.34, 7.34, 0.72], [11.55, 7.08, 7.09], [3.24, 13.35, 1.54], [10.2, 13.67, 3.25], [7.43, 9.48, 8.88], [13.34, 1.81, 4.25], [8.81, 3.3, 3.77], [10.17, 4.29, 14.34], [1.85, 11.39, 14.43], [9.9, 11.54, 12.27], [2.73, 2.17, 3.74], [2.62, 8.11, 4.78], [10.39, 3.03, 6.73], [5.6, 9.94, 13.07], [11.89, 9.7, 8.48], [6.91, 6.1, 1.79], [14.42, 10.78, 12.04], [6.2, 7.18, 10.11], [8.8, 9.61, 6.02], [3.66, 11.14, 10.17], [5.95, 11.73, 0.73], [13.85, 1.74, 8.31], [1.02, 0.65, 1.74], [11.56, 12.53, 10.07], [2.52, 11.55, 7.4], [7.81, 9.68, 1.37], [9.56, 12.69, 8.02], [2.23, 12.03, 4.0], [12.07, 7.7, 13.03], [1.3, 8.95, 7.24], [7.94, 0.33, 1.3], [7.14, 13.56, 13.49], [3.42, 8.92, 14.56], [0.49, 13.52, 11.21], [9.09, 6.13, 3.67], [1.97, 7.78, 12.33], [3.53, 8.25, 9.96], [5.87, 0.41, 3.29], [11.59, 3.16, 9.35], [8.58, 0.76, 8.4], [12.56, 6.41, 2.43], [12.29, 2.25, 13.95], [6.47, 11.79, 10.39]], "Se": [[2.16, 4.11, 14.26], [9.41, 9.0, 10.83], [0.06, 12.53, 7.95], [13.54, 3.68, 1.33], [6.47, 3.65, 8.21], [5.47, 5.59, 13.44], [3.41, 5.0, 6.6], [12.39, 4.38, 5.44], [10.82, 13.73, 13.7], [0.33, 5.56, 8.4], [13.82, 9.08, 10.09], [2.73, 0.79, 9.28], [12.55, 8.64, 3.88], [0.88, 6.28, 4.01], [1.58, 9.75, 3.0], [9.41, 10.62, 3.36], [11.43, 1.4, 2.61], [3.9, 1.47, 14.0], [8.59, 0.99, 11.01], [0.16, 0.3, 13.49], [12.58, 11.16, 0.94], [1.85, 0.64, 5.65], [3.28, 4.39, 10.4], [13.46, 3.96, 12.26], [5.02, 4.91, 3.1], [5.15, 13.85, 6.75]], "Te": [[4.99, 9.55, 7.02], [14.31, 13.33, 3.43], [9.05, 6.2, 7.93], [9.02, 4.84, 11.82], [5.89, 8.85, 3.25], [8.11, 14.34, 5.03]]}}, "density": {"method": "The volume that VASP's r²SCAN+rVV10 gave after the learned potential's quench.", "known_error": "It was about 4% under the measured density in 32 chalcogenide glasses and films.", "g_per_cm3": 5.56}, "thermal_conductivity": {"method": "Calculated by the harmonic theory of Allen and Feldman, in r²SCAN+rVV10 without spin, by our plane-wave PAW DFT code. That relaxed the cell's atoms again at its volume, to 0.003 eV/Å, and found its force constants by perturbation theory, at 300 eV and Γ. They were interpolated to 4×4×4 wavevectors. The long-ranged forces of the Born charges are left out in this cell, where the filled and empty levels at that k-point, which may be a defect's, lie within 0.5 eV, and the levels there are smeared by 0.05 eV. A mode's diffusivity sums its couplings to the others by the heat flux, and we gave that sum's delta function a Gaussian's standard deviation of 0.33 meV, which is four spacings of the lower half of the modes. The modes have Bose–Einstein statistics, and the structure is frozen at every temperature. Anharmonicity, the long free paths of sound waves, any electrons' heat and a film's interfaces are left out.", "known_error": "It usually reads low, and it failed its check on changes. For about 35 chalcogenide glasses and films at room temperature, it gave a median of about 0.75 of the measured value, and 0.6 to 1.15 for eight in ten. Most bulk selenides read about 0.7, as did Ge₂Sb₂Te₅, the best-measured film, while one laboratory's films and two Te-rich glasses mostly read high. It followed the changes among bulk Ge–Ga–Se glasses, but among like tellurides it did worse than assuming none. Other temperatures are unchecked, and many such glasses soften or crystallise below 600 K.", "at_300_k_w_per_m_k": 0.161, "along_x_y_and_z_at_300_k_w_per_m_k": [0.149, 0.186, 0.146], "by_temperature_w_per_m_k": {"100 K": 0.149, "150 K": 0.156, "200 K": 0.159, "250 K": 0.16, "300 K": 0.161, "400 K": 0.161, "500 K": 0.162, "600 K": 0.162}}, "run_times": ["r²SCAN+rVV10 relaxation, perturbation theory and Allen–Feldman sums in our DFT code (101 atoms): 1,006 s on 16 vCPUs (AMD EPYC)."]}